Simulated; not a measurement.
{"formula": "CsAl(NH2)4", "space_group": "P4/n", "property": "surface energy and band edges", "of": {"face": "(1 0 1)", "termination": "H (out of 3 H), with 2 H (out of NH2) at 0.23 Å, N at 0.50 Å, N (out of NH2) at 1.19 Å, 2 H (out of 3 H) at 1.47 Å and H at 1.63 Å beneath it as cut"}, "method": {"name": "r²SCAN+rVV10 on a slab, with HSE06 for the band edges that are marked so", "program": "dft", "known_error": "In our tests on ten faces, ionisation energies were on average 0.4 eV off in HSE06 and 0.8 in r²SCAN, and up to 1.1 and 1.7 too low (MgO), and seven faces' affinities 0.3 and 0.4 eV off on average, and up to 0.9 and 1.2; the surface energy is untested."}, "notes": ["The band edges are the crystal's own, and leave out the face's states in the gap.", "The cut isn't flat, but goes round some atoms.", "The slab is bare and stoichiometric. A learned potential (PET-OMat) chose its cut and starting positions, from which r²SCAN+rVV10 relaxed it, with its middle held. A reconstruction may have been missed.", "The remaining notes are on the crystal's structure and ground state.", "The gap in r²SCAN+rVV10 is typically 20 to 30% too narrow, by our tests."], "caution": "Some of these results are doubtful; see the notes after them.", "values": {"surface_energy_J_per_m2": 0.21, "ionisation_energy_eV": 4.58, "electron_affinity_eV": 0.59, "ionisation_energy_hse06_eV": 5.21, "electron_affinity_hse06_eV": 0.27, "gap_at_face_eV": 3.62, "empty_surface_states_below_conduction_bottom_eV": 0.37, "tensile_surface_stress_averaged_over_directions_N_per_m": 0.1, "outer_atoms_move_out_from_slab_middle_A": {"H": -0.06}}, "structure": {"origin_choice": 2, "cell": {"a": 7.392, "c": 5.208}, "sites": [["Cs", "2c", 0.25, 0.25, 0.2486], ["Al", "2a", 0.25, 0.75, 0], ["N", "8g", 0.0763, 0.6696, 0.2284], ["H", "8g", 0.0341, 0.4101, 0.7958], ["H", "8g", 0.0702, 0.7279, 0.4043]], "relaxed_in": "r²SCAN+rVV10", "starting_structure": "a calculated one from the Materials Project", "slab": {"atoms": 140, "thickness_A": 21.3, "surface_cell": {"a": 7.39, "b": 9.04, "gamma": 90.0}}}, "ground_state": {"method": "r²SCAN+rVV10", "program": "dft", "energy_above_hull_meV_per_atom": 0, "magnetic_order": "none"}, "notes_on_the_results": {"notes": ["The lowest of the face's empty states lies only 0.95 eV under the vacuum level, and so may reach well outside the face.", "The cut breaks 3.0 Cs–N (3.36 Å) bonds per nm², besides 12.0 Cs–N (3.51 to 3.69 Å) contacts, for the two new faces together."]}, "run_times": {"this_property": ["The learned potential PET-OMat, first guess at the structure, which DFT may not use (28 atoms): 9 s on 4 vCPUs (Intel Xeon).", "The learned potential PET-OMat, screening and relaxations of candidate slabs, 4 runs: from 3.9 min (at most 128 atoms, 1 face) to 11 min (at most 128 atoms, 10 faces) on 16 vCPUs, summing to 28 min.", "r²SCAN+rVV10 relaxation in a fixed cell, 6 runs (cell with vacuum): from 15 s (56 atoms, 9 k-points, 5 steps) to 40 s (140 atoms, 6 k-points, 5 steps) on 16 vCPUs (AMD EPYC), summing to 2.4 min.", "r²SCAN+rVV10 single point, 8 runs (cell with vacuum): from 8 s (56 atoms, 6 k-points) to 32 s (140 atoms, 9 k-points) on 16 vCPUs (AMD EPYC), summing to 2.0 min.", "r²SCAN+rVV10 single point, 4 runs: from 5 s (28 atoms, 45 k-points) to 15 s (56 atoms, 4 k-points, cell with vacuum) on 4 vCPUs (AMD EPYC), summing to 43 s.", "r²SCAN+rVV10 single point with band energies, 3 runs (cell with vacuum): from 18 s (84 atoms, 9 k-points, bands at 11 k-points) to 81 s (140 atoms, 9 k-points, bands at 17 k-points) on 16 vCPUs (AMD EPYC), summing to 2.3 min.", "r²SCAN+rVV10 single point with band energies, 2 runs (28 atoms, bands at 1 k-point): 6 s (16 k-points) and 6 s (36 k-points) on 4 vCPUs (AMD EPYC).", "HSE06 single point with band energies (28 atoms, 16 k-points, bands at 2 k-points): 16 s on 16 vCPUs (AMD EPYC).", "HSE06 single point, 3 runs (cell with vacuum): from 26 s (56 atoms, 4 k-points) to 60 s (84 atoms, 4 k-points) on 16 vCPUs (AMD EPYC), summing to 1.9 min.", "Together these used 10 vCPU-hours.", "These runs were for 3 cuts of its faces together."]}}